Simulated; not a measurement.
{"formula": "NaAlGe", "space_group": "P4/nmm", "property": "relaxed structure and ground state", "method": {"name": "vdW-DF3-opt2", "program": "VASP 6.6.1", "in_general": "The crystal is relaxed with density functional theory in VASP, a plane-wave PAW code, using vdW-DF3-opt2, a nonlocal van der Waals functional, with spin. DFT starts from a learned potential's guess (PET-MAD or PET-OMat) where that lies near the starting structure, and from the starting structure too where the guess goes far. A few collinear magnetic orders are tried wherever a moment survives, and the relaxation keeps the starting symmetry unless such an order lowers it. All this is at 0 K, for perfectly ordered crystals, without zero-point energy, spin–orbit coupling or a Hubbard U. VASP gives the energies, forces and stresses, and our own optimiser moves the atoms and the cell, with the stress corrected for the finite cutoff."}, "values": {"volume_Å3_per_atom": 21.16, "density_g_per_cm3": 3.21, "formation_energy_eV_per_atom": -0.216, "band_gap_eV": 0.0, "magnetic_order": "none"}, "structure": {"origin_choice": 2, "cell": {"a": 4.158, "c": 7.343}, "sites": [["Na", "2c", 0.25, 0.25, 0.3622], ["Al", "2a", 0.75, 0.25, 0], ["Ge", "2c", 0.25, 0.25, 0.7831]], "relaxed_in": "vdW-DF3-opt2", "starting_structure": "a measured one from the Crystallography Open Database", "before_relaxation": {"space_group": "P4/nmm", "origin_choice": 2, "cell": {"a": 4.164, "c": 7.427}, "sites": [["Na", "2c", 0.25, 0.25, 0.382], ["Al", "2a", 0.75, 0.25, 0], ["Ge", "2c", 0.25, 0.25, 0.783]]}}, "measured": ["Measured at an unlisted temperature: a = 4.164 Å and c = 7.427 Å (Zeitschrift für Naturforschung B 34, 352, 1979; COD 7221266). The relaxed volume is 1.4% smaller. In the measured cell, the relaxed fractional coordinates put every atom within 0.15 Å of its measured place. One Na atom's 4 nearest Na in the measured crystal lie at a mean of 3.43 Å, and in the relaxed one the same atoms lie at a mean of 3.57 Å. One Na atom's 4 nearest Al in the measured crystal lie at a mean of 3.52 Å, and in the relaxed one the same atoms lie at a mean of 3.38 Å. Either the calculation or the measurement may be at fault, since published coordinates are often much less sure than the cell."], "notes_on_the_results": {"notes": ["Relaxed NaAlGe: space group P4/nmm, 6 atoms in the primitive cell, 21.16 Å³ per atom, 3.21 g/cm³", "Neighbours: Na has 5 Ge (1 at 3.09 and 4 at 3.13 Å), 4 Al at 3.38 Å and 4 Na at 3.57 Å. Al has 4 Ge at 2.62 Å, 4 Al at 2.94 Å and 4 Na at 3.38 Å. Ge has 4 Al at 2.62 Å and 5 Na (1 at 3.09 and 4 at 3.13 Å).", "DFT ends in this structure both from the starting structure and from a learned potential's guess.", "Formation energy: −0.216 eV per atom, from bcc Na (space group Im-3m), fcc Al (space group Fm-3m) and Ge (space group Fd-3m).", "Magnetism: no moments survive from a start with parallel spins.", "Band gap (vdW-DF3-opt2): none, as the valence and conduction bands overlap, by at least 0.28 eV. The density of states at the Fermi level, averaged over about 0.1 eV, is 0.17 per eV per atom."]}, "run_times": {"this_calculation": ["VASP, vdW-DF3-opt2 single point, 3 runs (6 atoms): from 17 s (36 k-points, spin-polarised, light settings) to 43 s (384 k-points) on 16 vCPUs (AMD EPYC), summing to 80 s.", "The learned potential PET-OMat, finite-difference Hessian to precondition DFT's relaxation, 3 runs (6 atoms): 7 to 10 s each on 4 vCPUs (Intel Xeon), summing to 27 s.", "VASP, vdW-DF3-opt2 relaxation, 3 runs (6 atoms): from 64 s (75 k-points, 4 steps) to 96 s (384 k-points, 3 steps) on 16 vCPUs (AMD EPYC), summing to 3.8 min.", "VASP, vdW-DF3-opt2 single point with band energies (6 atoms, 384 k-points, bands at 441 k-points): 2.4 min on 16 vCPUs (AMD EPYC).", "Together these used 2.0 vCPU-hours."]}}